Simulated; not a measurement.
{"formula": "K4MnCl6", "space_group": "Im-3m", "property": "band gap and magnetic moments under pressure", "method": {"name": "r²SCAN+U+rVV10 (U = 1.7 eV on Mn), from cells of slightly less and more volume with the shape and atoms relaxed, at 0 K", "program": "dft", "known_error": "In our tests of r²SCAN on nine mostly stiff crystals without moments, the gap's dE/d ln V was on average 1.0 eV from the measured one and its dE/dP 7 meV per GPa, though a soft crystal's error per GPa can be many times that, and those tests say nothing of a magnet's slopes."}, "notes": ["The remaining notes are on the crystal's structure and ground state.", "A real form can lie above another if it is made at high pressure or temperature. DFT can also misrank two forms, as r²SCAN puts rutile above anatase, and hcp Co above bcc.", "In our tests on five chlorides and bromides, the gap in r²SCAN with a U was up to 1.5 eV too narrow.", "r²SCAN+U+rVV10 can choose the wrong magnetic order, or give one to a crystal that really has none."], "caution": "The crystal's structure or ground state is in some doubt; see the notes after the results.", "values": {"gap_slope_with_pressure_meV_per_GPa": 110, "gap_slope_with_log_volume_eV": -1.69, "least_direct_gap_slope_with_log_volume_eV": -2.15, "log_moment_slope_with_log_volume": 0.01, "hydrostatic_bulk_modulus_GPa": 15.5}, "structure": {"cell": {"a": 8.789}, "sites": [["K", "8c", 0.25, 0.25, 0.25], ["Mn", "2a", 0, 0, 0], ["Cl", "12e", 0.2915, 0, 0]], "relaxed_in": "r²SCAN+U+rVV10 (U = 1.7 eV on Mn)", "starting_structure": "a calculated one from the Materials Project"}, "ground_state": {"method": "r²SCAN+U+rVV10", "program": "dft", "energy_above_hull_meV_per_atom": 65, "band_gap_eV": 4.12, "magnetic_order": "antiferromagnetic"}, "notes_on_the_results": {"notes": ["With 2% less and more volume (steps of 0.02 in ln V), and the shape and atoms relaxed, in the same magnetic order, the pressure changes by +0.33 and −0.29 GPa, which is a bulk modulus of 15.5 GPa.", "The r²SCAN+U+rVV10 gap changes by +34 meV when squeezed and by −34 meV when stretched, so dE/d ln V is −1.69 eV and dE/dP is 109.5 meV per GPa.", "The least direct gap changes by +43 meV when squeezed and by −43 meV when stretched, so its dE/d ln V is −2.15 eV and its dE/dP is 139.1 meV per GPa.", "The integral of the spin density's size, which is 0.46 μB per atom, changes by −0.01% when squeezed and by +0.01% when stretched, so d ln m/d ln V is 0.01.", "The remaining notes are on the crystal's structure and ground state.", "The crystal lies 65 meV per atom above another structure of this formula, one built by analogy with a form of K₄MnBr₆, in space group R-3c.", "The spins lie 7.6 Å or more apart and hardly couple, so they would be paramagnetic at all but the lowest temperatures."]}, "run_times": {"this_property": ["r²SCAN+U+rVV10 relaxation in a fixed cell, 6 runs (22 atoms, 75 k-points, spin-polarised): from 19 s (1 step) to 32 s (3 steps) on 16 vCPUs (AMD EPYC), summing to 2.5 min.", "r²SCAN+U+rVV10 single point with band energies, 3 runs (22 atoms, 75 k-points, bands at 13 k-points, spin-polarised): 19 to 26 s each on 16 vCPUs (AMD EPYC), summing to 67 s.", "Together these used 58 vCPU-minutes."]}}